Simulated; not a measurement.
{"formula": "AgCd2GaS4", "space_group": "Pmn2_1", "property": "self-trapping of a carrier as a small polaron", "of": {"carrier": "hole"}, "method": {"name": "r²SCAN supercell at one k-point, searched from several distortions in PBEsol, with the carrier's self-interaction avoided by taking its energy from an orbital of the distorted, neutral cell and its forces from a run with a twentieth of it, and corrected for the cell's size", "program": "VASP 6.6.1, with our DFT code for the permittivities, and pydefect 0.10.1 for the correction", "known_error": "In 34 cases in oxides and halides, of which only three were free holes, it agreed with measurement on whether a carrier traps itself."}, "notes": ["A starting distortion around a single atom was calculated for S and Ag, and for no other element.", "Only a few of the crystal's bonds and sites were distorted, so a trap elsewhere isn't ruled out.", "The remaining notes are on the crystal's structure and ground state.", "r²SCAN puts Cu's and Ag's filled d levels too high, so such a compound's gap is typically 0.6 to 1.1 eV too narrow, and can close."], "caution": "Some of these results are doubtful; see the notes after them.", "values": {"trapping_energy_eV": 0.0}, "structure": {"cell": {"a": 8.178, "b": 6.926, "c": 6.631}, "sites": [["Ag", "2a", 0, 0.1596, 0], ["Cd", "4b", 0.2472, 0.3239, 0.496], ["Ga", "2a", 0, 0.8228, 0.4998], ["S", "2a", 0, 0.1338, 0.6146], ["S", "2a", 0, 0.8201, 0.1557], ["S", "4b", 0.2324, 0.6749, 0.6125]], "relaxed_in": "r²SCAN", "starting_structure": "a measured one from the Crystallography Open Database"}, "ground_state": {"method": "r²SCAN", "program": "our DFT code", "energy_above_hull_meV_per_atom": 0, "magnetic_order": "none"}, "notes_on_the_results": {"notes": ["The supercell has 48 atoms, and its images lie 9.6 Å apart. In that cell, at one mean-value k-point, away from Γ, VASP relaxed six starting distortions with PBEsol, and then with r²SCAN the lowest that stayed localised and the likeliest that didn't. In r²SCAN, at that k-point, the undistorted cell's highest filled orbital is 55% on S, 37% on Ag and 6% on Cd, counting only what lies within spheres about the atoms.", "No self-trapped hole was found. Held on and around one Ag (one with 4 S neighbours), it costs 0.05 eV more than a free hole at the valence-band top, and is on the verge of spreading out. So the trapping energy is given as 0, though that cost is within this method's error. A large polaron, wider than the cell, isn't ruled out."]}, "run_times": {"this_property": ["Our DFT code, r²SCAN single point (16 atoms, 36 k-points): 11 s on 4 vCPUs (AMD EPYC).", "Our DFT code, r²SCAN DFPT Γ-point phonons, permittivity and Born charges with their ground state (16 atoms, 48 k-points, 180-point k-mesh for the density and further k-points of its own for the field's response): 3.2 min on 16 vCPUs (AMD EPYC).", "pydefect, finite-size charge corrections, 5 runs: 2 to 4 s each on 4 vCPUs (AMD EPYC), summing to 14 s."]}}